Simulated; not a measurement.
{"formula": "MgZn3Se4", "space_group": "P-43m", "property": "point defect", "of": {"defect": "F on Se's site"}, "method": {"name": "HSE06 supercell at one k-point, with the atoms relaxed from where r²SCAN left them after a search in PBEsol, and corrected for its size, with r²SCAN's changes of energy in a larger supercell of 96 atoms", "program": "VASP 6.6.1, with our DFT code for the band gap and the permittivities, and pydefect 0.10.1 for the correction", "known_error": "Twenty donors' levels were 0.13 eV from measured ones on average, but the eight deeper than 0.1 eV were 0.3 off and the worst 1.2; those tests had no larger supercell and no relaxation in the hybrid."}, "notes": ["Only the nearest neighbours are listed, so longer bonds may be left out.", "The remaining notes are on the crystal's structure and ground state.", "The gap in r²SCAN is typically 20 to 30% too narrow, by our tests."], "caution": "Some of these results are doubtful; see the notes after them.", "structure": {"cell": {"a": 5.738}, "sites": [["Mg", "1a", 0, 0, 0], ["Zn", "3c", 0, 0.5, 0.5], ["Se", "4e", 0.2562, 0.2562, 0.2562]], "relaxed_in": "r²SCAN", "starting_structure": "an ordered model of a disordered alloy, made by putting other elements into a structure from the Materials Project or the Crystallography Open Database and relaxing it with the learned potential PET-OMat"}, "values": {"host_band_gap_eV": 2.63, "stable_charges": [1, -1], "transition_levels": [{"charges": "+1/-1", "above_valence_band_eV": 2.34, "below_conduction_band_eV": 0.29}]}, "ground_state": {"method": "r²SCAN", "program": "our DFT code", "energy_above_hull_meV_per_atom": 14, "magnetic_order": "none"}, "notes_on_the_results": {"notes": ["Charges from +1 to −3 were calculated, in a supercell of 48 atoms whose images lie 9.9 Å apart. There, at one mean-value k-point, away from Γ, VASP relaxed 19 defect structures with PBEsol, and then, with r²SCAN, the best at each charge that the defect held. A relaxation stops, often at its first step in the second functional, once it is predicted to gain under 4 meV more in the first or 8 meV in the second, and that gain is counted. One that runs out of steps may have up to 50 meV left. The size correction (after Kumagai and Oba) uses a static permittivity of 8.8.", "VASP then relaxed the perfect cell and six of the defect's structures in HSE06, on the same lattice. The perfect cell's atoms moved by up to 0.01 Å, which gained 0.00 eV, and the defect's structures were given the same moves beforehand. The valence-band top is the perfect cell's highest level, moved by r²SCAN's step from its k-point to the true top, and the gap of 2.6 eV is HSE06's by our DFT code.", "With r²SCAN, VASP also relaxed the states that are stable or nearly so in a larger supercell, of 96 atoms whose images lie 14.1 Å apart, and corrected them likewise. That changed their energies by −0.02 eV at +1, −0.05 eV at 0 and −0.03 eV at −1. HSE06 wasn't run in that cell, and its energies at those charges are given the same changes.", "As the Fermi level rises through the gap, the defect's charge goes from +1 to −1. (+1/−1) lies 2.34 eV above the valence-band top and 0.29 eV below the conduction-band bottom. It takes more than one electron at once (negative U), and there the charge 0 lies 0.27 eV higher by a hydrogen-like estimate.", "Counting from the valence-band top, the study from r²SCAN's energies, in the same gap, has (+1/−1) at 2.20 eV.", "At a charge of +1, it has 1 Mg at 1.88 Å and 1 Zn at 2.06 Å, where Se had 3 Zn at 2.47 Å and 1 Mg at 2.54 Å (of which 2 Zn are now 3.48 Å away), and lies 0.7 Å off the site. At a charge of −1, it has 1 Mg at 1.86 Å and 1 Zn at 1.99 Å, where Se had 3 Zn at 2.47 Å and 1 Mg at 2.54 Å (of which 2 Zn are now 3.04 to 3.12 Å away), and lies 1.3 Å off the site, and 2 Zn atoms have moved 0.8 Å towards the defect's site.", "The defect's own relaxation in HSE06 gained 0.01 eV at +1, 0.01 eV at 0, 0.01 eV at −1, 0.01 eV at −2 and 0.01 eV at −3.", "HSE06 often makes so wide a gap too narrow, by a few tenths of an eV or, in the widest, by over 2 eV, so levels may lie further from one edge or both than is given, and one just inside the true gap may be missed.", "Another form of this crystal is 2 meV per atom lower, so this one may be unstable to a distortion that this supercell can't hold."]}, "run_times": {"this_property": ["Our DFT code, r²SCAN single point (8 atoms, 54 k-points): 3 s on 4 vCPUs (AMD EPYC 9R45).", "Our DFT code, HSE06 single point (8 atoms, 54 k-points): 18 s on 16 vCPUs (AMD EPYC).", "Our DFT code, r²SCAN single point with band energies (8 atoms, 5×5×5 k-mesh, bands at 4 k-points): 8 s on 4 vCPUs (AMD EPYC).", "Our DFT code, r²SCAN DFPT Γ-point phonons, permittivity and Born charges with their ground state (8 atoms, 5×5×5 k-mesh, further k-points of its own for the field's response): 76 s on 4 vCPUs (Intel Xeon 6975P-C).", "pydefect, finite-size charge corrections, 29 runs: 2 to 3 s each on 4 vCPUs, summing to 69 s.", "Its runs, timed or not, include those on the perfect crystal, and the semilocal search for the defect's structures."]}}